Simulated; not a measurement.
{"formula": "BiIrSe", "space_group": "P2_13", "property": "point defect", "of": {"defect": "N on Se's site"}, "method": {"name": "r²SCAN supercell at one k-point, searched from several starting structures in PBEsol, corrected for its size, and set against HSE06's band edges", "program": "VASP 6.6.1, with our DFT code for the band edges and the permittivity, and pydefect 0.10.1 for the correction", "known_error": "Twenty-four acceptors' levels were 0.26 eV from measured ones on average, and mostly too deep; formation energies were 0.5 eV off for Schottky and Frenkel pairs, nearly all in halides, and a like calculation of neutral oxygen vacancies was 0.8 eV off."}, "notes": ["N₂ is taken as no richer than at 1000 K and 1 bar, and all else is at 0 K.", "The remaining notes are on the crystal's structure and ground state.", "Without spin–orbit coupling, the gap in r²SCAN of a compound of Pb, Bi or Po can be far wider than the real one, as it is in PbTe and Bi₂Te₃.", "With spin–orbit coupling a gap in r²SCAN is usually too narrow, so it needn't be nearer the real one than the gap without."], "caution": "Some of these results are doubtful; see the notes after them.", "structure": {"cell": {"a": 6.345}, "sites": [["Bi", "4a", 0.3703, 0.3703, 0.3703], ["Ir", "4a", 0.0132, 0.0132, 0.0132], ["Se", "4a", 0.6208, 0.6208, 0.6208]], "relaxed_in": "r²SCAN", "starting_structure": "a calculated one from the Materials Project"}, "values": {"host_band_gap_eV": 1.18, "stable_charges": [3, 1, 0, -1], "transition_levels": [{"charges": "+3/+1", "above_valence_band_eV": 0.21, "below_conduction_band_eV": 0.96}, {"charges": "+1/0", "above_valence_band_eV": 0.56, "below_conduction_band_eV": 0.62}, {"charges": "0/-1", "above_valence_band_eV": 0.66, "below_conduction_band_eV": 0.52}], "formation_energy_with_fermi_level_at_valence_band_top_eV": {"+3": 3.19, "+2": 3.75, "+1": 3.62, "0": 4.17, "-1": 4.83}, "formation_energy_with_fermi_level_in_mid_gap_eV": 4.17, "growth_for_these_energies": {"favours_the_defect": "most", "chemical_potentials_from_elements_at_0_K_eV": {"N": -1.03, "Se": -0.88}, "in_equilibrium_with": ["elemental Ir", "N₂ gas at 1000 K and 1 bar", "solid IrBi₂ from the Materials Project"]}, "unpaired_electrons": {"+3": 0, "+1": 0, "0": 1, "-1": 0}, "capture_of_a_carrier": {"charge_before": -1, "captures": "hole", "zero_phonon_line_eV": 0.66, "relaxation_energy_eV": 0.52, "mean_phonon_energy_meV": 9, "huang_rhys_factor": 57.9, "classical_barrier_to_nonradiative_capture_eV": 0.01, "emission_peak_if_radiative_eV": null, "emission_width_at_300_K_eV": null}}, "ground_state": {"method": "r²SCAN", "program": "our DFT code", "energy_above_hull_meV_per_atom": 0, "magnetic_order": "none"}, "notes_on_the_results": {"notes": ["Charges from +3 to −1 were calculated, in a supercell of 48 atoms whose images lie 11.0 Å apart. There, at one mean-value k-point, away from Γ, VASP relaxed 14 defect structures with PBEsol, and then, with r²SCAN, the best at each charge that the defect held. A relaxation stops, often at its first step in the second functional, once it is predicted to gain under 4 meV more in the first or 8 meV in the second, and that gain is counted. One that runs out of steps may have up to 50 meV left. The size correction (after Kumagai and Oba) uses a static permittivity of 27.", "Aligned by the mean electrostatic potential, HSE06's valence-band top lies 0.25 eV below r²SCAN's, and its conduction-band bottom 0.14 eV above r²SCAN's, whose gap is 0.78 eV with the supercell's settings. These values leave out spin–orbit coupling, which narrows the ground state's gap by 0.16 eV. Unless it is said below, a deep level stays put while those edges move, so its depth changes by that edge's shift.", "The level (+3/+1) takes more than one electron at once (negative U), and there the charge +2 lies 0.34 eV higher.", "At a charge of −1, it has 1 Bi at 2.32 Å and 3 Ir at 2.41 to 2.49 Å, where Se had 3 Ir at 2.57 Å and 1 Bi at 2.75 Å. At a charge of 0, with one unpaired electron and 69% of the atoms' spin on one N and one Ir, it has 2 Ir at 2.11 to 2.14 Å and 1 Bi at 2.39 Å, where Se had 3 Ir at 2.57 Å and 1 Bi at 2.75 Å (of which 1 Ir is now 3.33 Å away), and lies 0.6 Å off the site. At a charge of +1, it has 2 Ir at 1.97 to 2.04 Å and 1 Bi at 2.49 Å, where Se had 3 Ir at 2.57 Å and 1 Bi at 2.75 Å (of which 1 Ir is now 3.46 Å away), and lies 0.8 Å off the site. At a charge of +3, it has 2 Ir at 1.84 to 1.89 Å, where Se had 3 Ir at 2.57 Å and 1 Bi at 2.75 Å (of which 1 Bi is now 3.25 Å away and 1 Ir is now 3.54 Å away), and lies 0.9 Å off the site.", "At a charge of −1 the defect can capture a hole from the valence-band top, which frees 0.66 eV. The atoms then move, by 6.2 amu^½ Å in mass-weighted distance, and give 0.52 eV to phonons, so the emission peaks at 0.14 eV. By the forces that set off that motion, the phonons' mean energy is 9 meV, and so the Huang–Rhys factor is 58. That makes the band 0.16 eV wide at half its height in the cold, and 0.39 eV at 300 K. The two states' parabolas cross 0.01 eV up, which is the classical barrier to capture without light. Any error in HSE06's gap passes into these energies. Stiff modes rule the phonons' mean energy, so the Huang–Rhys factor is a lower bound. By these energies so much of what the capture frees goes to phonons that it would hardly give light, so its peak and width are only for information. In our tests in GaN, this method's emission peaks were 0.15 to 0.9 eV too low.", "That near the valence-band top, and at so high a charge, (+3/+1) may not lie in the gap at all, given the error of the correction for the cell's size.", "The level (+3/+1) lies inside r²SCAN's own valence band, and would leave the gap if it moved with that edge to HSE06's. The charge 0 is stable by only 0.05 eV, which is within this method's error, so it may not be stable at all. Only the nearest neighbours are listed, so longer bonds may be left out."]}, "run_times": {"this_property": ["Our DFT code, HSE06 single point with band energies (12 atoms, 54 k-points, bands at 4 k-points): 85 s on 16 vCPUs (AMD EPYC).", "Our DFT code, HSE06 single point (12 atoms, 54 k-points): 32 s on 16 vCPUs (AMD EPYC).", "Our DFT code, r²SCAN single point with band energies (12 atoms, 5×5×5 k-mesh, bands at 4 k-points): 17 s on 4 vCPUs (AMD EPYC).", "Our DFT code, r²SCAN DFPT Γ-point phonons, permittivity and Born charges with their ground state (12 atoms, 5×5×5 k-mesh, further k-points of its own for the field's response): 78 s on 16 vCPUs (AMD EPYC).", "pydefect, finite-size charge corrections, 16 runs: 2 to 4 s each on 4 vCPUs, summing to 39 s.", "Its runs, timed or not, include those on the perfect crystal, and any on an element, but not those behind its hull of competing phases."]}}